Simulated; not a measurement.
{"reaction": "BiCl2(NHtBu) → BiCl2 + NHtBu", "what": "Loss of NHtBu from (tert-butylamido)dichlorobismuth as a radical, in the gas", "ligands": {"NHtBu": "tert-butylamido"}, "about": "Each species is calculated as one uncharged molecule in vacuum, in its lowest form found, whatever its form in a real solid, liquid or vapour. Molecules are chosen to fill series, and some have never been made.", "series": ["Loss of NHtBu from MCl2(NHtBu) as a radical, in the gas", "Loss of X from BiCl2X as a radical, in the gas", "Loss of NHtBu from Bi(NHtBu)Z2 as a radical, in the gas"], "method": {"program": "The DFT code, in Gaussian basis sets, with all electrons and scalar relativity (X2C).", "structures": "Shapes, conformers and spins were searched with the learned potential OrbMol-v2. The lowest few of each spin were then relaxed in PBE0-D3(BJ), which also gave the harmonic vibrations. That used x2c-TZVPPall on C and H, and the energies' basis on other atoms.", "energies": "Single points on those structures, each with a search for lower electronic states, in x2c-TZVPPall (quadruple zeta from K on) with added diffuse functions, and with no counterpoise correction. Open shells are unrestricted, and so is a singlet where that lowers it. Each species has the spin that is lowest in ωB97M-V, which is the main method. ωB97M(2) is a double hybrid.", "CCSD(T)": "On restricted Hartree–Fock orbitals, in x2c-TZVPPall, plus MP2's change on going to x2c-QZVPPall with added diffuse functions. Hf to Hg instead have cc-pwCVTZ-PP and cc-pwCVQZ-PP, with core potentials. The valence is correlated, with any shells just under it, and the rest is frozen. It isn't extrapolated to a complete basis.", "thermal_terms": "An ideal gas at 1 bar, of rigid rotors with PBE0-D3(BJ)'s unscaled harmonic vibrations. The entropy of modes under about 100 cm⁻¹ is damped by Grimme's formula. Only one conformer counts, so entropies and free energies of floppy molecules are rough. All the methods share these terms, and the spin–orbit shift.", "charges_and_bond_orders": "Intrinsic charges and spin populations come from the DFT code's own form of intrinsic atomic orbitals, and bond orders are Wiberg–Mayer indices in similar orbitals.", "spin_orbit_coupling": "Its shift is that of self-consistent two-component PBE0, in a triple-zeta basis with spin–orbit core potentials on heavy atoms. A light degenerate radical has its first-order lowering instead, and a free F, Cl or Br atom has its hydride's shift plus that lowering (an atom's from the DFT code's built-in PBE atom)."}, "check_against_measurements": "This reaction counts as unchecked, as the check had too few cases like it. On 36 measured main-group bond enthalpies (nearly all to H, halogens or alkyls, and none of them to Ga or In), ωB97M-V is off by a mean of 10 kJ/mol (3.1%), and passes the marks that were set beforehand.", "check_of_the_search": "Of 139 random reactions that were searched again, with 2.5 times the effort and other random starts, 0 of 263 species and 2 of 32 saddles came out over 4 kJ/mol lower. The largest fall in a barrier was 41 kJ/mol (13%). The reaction enthalpies moved by a mean of 0.1 kJ/mol (0.04%). That leaves out 1 whose repeat hadn't ended.", "products_less_reactants": {"enthalpy_at_298_K_kJ_per_mol": {"ωB97M-V": 214.6, "PBE0-D3(BJ)": 211.7, "r²SCAN-D4": 203.6, "ωB97M(2)": 227.5, "CCSD(T)": 224.0}, "agreement": "The 5 values agree on its sign. They span 24 kJ/mol, or 11% of ωB97M-V's.", "its_parts_kJ_per_mol": {"ωB97M-V electronic energy": 243.8, "spin–orbit shift": -19.4, "PBE0-D3(BJ) zero-point energy": -10.4, "heating to 298 K": 0.5}, "PBE0-D3(BJ)_entropy_at_298_K_J_per_mol_K": 188, "ωB97M-V_Gibbs_energy_at_1_bar_kJ_per_mol": {"298 K": 158, "500 K": 118, "700 K": 78}, "D3(BJ)_dispersion's_part_of_PBE0's_value_kJ_per_mol": 18.8}, "the_broken_bond_in_PBE0-D3(BJ)": {"ligand": "NHtBu", "distances_Å": {"Bi–N": 2.09}, "bond_order": 0.94, "relaxed_force_constant_N_per_m": 250, "ligand's_intrinsic_charge_e": -0.28, "ligand's_Bader_charge_e": -0.41, "electronic_energy_to_part_the_unrelaxed_fragments_kJ_per_mol": 247, "their_relaxation_afterwards_kJ_per_mol": {"the rest": -2, "the ligand": -5}}, "ceilings_on_the_rate": {"method": "A rough ceiling, as no path was searched: the equilibrium constant, times the rate at which the two products would rejoin if every collision of hard spheres 5 Å across did so, and at most kT/h. A barrier to rejoining, a change of spin or the need to line up makes the real rate lower, perhaps by powers of ten. It's the forward rate alone, in the high-pressure limit, so a small molecule at a reactor's pressure can be far slower, and a surface far faster. The rates aren't checked against measurements, and an error of 10 kJ/mol changes one 8-fold at 300 °C. The methods share their entropies, whose error can be tenfold too, and isn't in the spread.", "200 °C": {"log10_of_the_rate_per_s": {"ωB97M-V": -3.9, "PBE0-D3(BJ)": -3.6, "r²SCAN-D4": -2.7, "ωB97M(2)": -5.3, "CCSD(T)": -4.9}, "spread_across_methods_in_powers_of_ten": 2.6, "in_ωB97M-V": {"set_by": "the products' parting", "ΔH_kJ_per_mol": 213, "log10_of_the_prefactor_of_exp(−ΔH/RT)_per_s": 19.6}}, "300 °C": {"log10_of_the_rate_per_s": {"ωB97M-V": 0.3, "PBE0-D3(BJ)": 0.5, "r²SCAN-D4": 1.3, "ωB97M(2)": -0.9, "CCSD(T)": -0.6}, "spread_across_methods_in_powers_of_ten": 2.2, "in_ωB97M-V": {"set_by": "the products' parting", "ΔH_kJ_per_mol": 212, "log10_of_the_prefactor_of_exp(−ΔH/RT)_per_s": 19.5}}, "400 °C": {"log10_of_the_rate_per_s": {"ωB97M-V": 3.2, "PBE0-D3(BJ)": 3.4, "r²SCAN-D4": 4.0, "ωB97M(2)": 2.2, "CCSD(T)": 2.5}, "spread_across_methods_in_powers_of_ten": 1.9, "in_ωB97M-V": {"set_by": "the products' parting", "ΔH_kJ_per_mol": 210, "log10_of_the_prefactor_of_exp(−ΔH/RT)_per_s": 19.5}}}, "species": [{"species": "BiCl2(NHtBu)", "name": "(tert-butylamido)dichlorobismuth", "formula": "C4H10BiCl2N", "spin": "singlet", "starts_relaxed": {"by the learned potential": 32, "by DFT, until clearly higher": 1}, "in_PBE0-D3(BJ)": {"bonds_to_the_centre": [{"ligand": "Cl", "count": 1, "distances_Å": {"Bi–Cl": 2.439}, "bond_order": 0.83, "relaxed_force_constant_N_per_m": 190, "ligand's_intrinsic_charge_e": -0.41}, {"ligand": "Cl", "count": 1, "distances_Å": {"Bi–Cl": 2.48}, "bond_order": 0.73, "relaxed_force_constant_N_per_m": 160, "ligand's_intrinsic_charge_e": -0.45}, {"ligand": "NHtBu", "count": 1, "distances_Å": {"Bi–N": 2.09}, "bond_order": 0.94, "relaxed_force_constant_N_per_m": 250, "ligand's_intrinsic_charge_e": -0.28}], "angles_degrees": {"Cl–Bi–Cl": [99], "Cl–Bi–N": [91, 102]}, "centre's_charge_e": {"intrinsic": 1.14, "Bader": 1.54}, "dipole_moment_D": 3.95, "highest_filled_level_eV": -7.16, "orbital_gap_eV": 5.44, "zero_point_energy_kJ_per_mol": 366.9, "entropy_at_298_K_J_per_mol_K": 462, "strongest_harmonic_infrared_bands_[cm⁻¹,km/mol]": [[302, 60], [330, 50], [530, 62], [1250, 123], [3133, 45]], "atoms_Å": "Bi 0.000 0.000 0.000; Cl -1.195 1.926 -0.900; Cl -1.573 -0.604 1.819; C 0.345 -3.172 -0.606; C -0.749 -2.654 -1.531; C -0.516 -3.184 -2.944; C -2.115 -3.111 -1.024; N -0.664 -1.194 -1.582; H 1.328 -2.814 -0.925; H 0.370 -4.262 -0.613; H 0.164 -2.869 0.432; H -1.269 -2.789 -3.628; H 0.466 -2.880 -3.309; H -0.579 -4.274 -2.965; H -2.907 -2.738 -1.678; H -2.181 -4.201 -1.007; H -2.301 -2.734 -0.017; H -1.456 -0.775 -2.054"}}, {"species": "BiCl2", "name": "bismuth dichloride", "formula": "BiCl2", "spin": "doublet", "⟨S²⟩_in_ωB97M-V": 0.753, "starts_relaxed": {"by the learned potential": 8, "by DFT, until clearly higher": 3}, "in_PBE0-D3(BJ)": {"bonds_to_the_centre": [{"ligand": "Cl", "count": 2, "distances_Å": {"Bi–Cl": 2.427}, "bond_order": 0.91, "relaxed_force_constant_N_per_m": 201, "ligand's_intrinsic_charge_e": -0.38}], "angles_degrees": {"Cl–Bi–Cl": [99]}, "centre's_charge_e": {"intrinsic": 0.76, "Bader": 1.06}, "centre's_intrinsic_spin_population": 0.92, "dipole_moment_D": 3.56, "highest_filled_level_eV": -6.25, "orbital_gap_eV": 2.89, "zero_point_energy_kJ_per_mol": 4.7, "entropy_at_298_K_J_per_mol_K": 319, "strongest_harmonic_infrared_bands_[cm⁻¹,km/mol]": [[106, 2], [327, 71], [347, 27]], "atoms_Å": "Bi 0.000 0.000 0.000; Cl 1.203 -1.969 0.754; Cl -2.207 -0.580 0.827"}}, {"species": "NHtBu", "name": "tert-butylaminyl radical", "formula": "C4H10N", "smiles": "CC(C)(C)[NH]", "spin": "doublet", "⟨S²⟩_in_ωB97M-V": 0.754}], "run_times": ["search over shapes, conformers and spins, with the learned potential OrbMol-v2, 3 runs (3 to 18 atoms): 9 to 120 s each on 4 vCPUs (AMD EPYC).", "PBE0-D3(BJ) relaxations and vibrations, in the DFT code (18 atoms): 328 s on 8 vCPUs (AMD EPYC).", "single points in four functionals, with PBE0's charges and bond orders, in the DFT code (18 atoms): 162 s on 8 vCPUs (AMD EPYC).", "PBE0-D3(BJ) relaxations and vibrations, in the DFT code, 2 runs (3 to 15 atoms): 48 to 240 s each on 4 vCPUs (AMD EPYC).", "single points in four functionals, with PBE0's charges and bond orders, in the DFT code, 2 runs (3 to 15 atoms): 51 to 65 s each on 4 vCPUs (AMD EPYC).", "PBE0 single points without and with spin–orbit coupling, in the DFT code (18 atoms): 19 s on 8 vCPUs (AMD EPYC).", "CCSD(T) in a triple-zeta basis, and MP2 in a quadruple-zeta one, in the DFT code (18 atoms): 210 s on 32 vCPUs (AMD EPYC).", "PBE0 single points without and with spin–orbit coupling, in the DFT code, 2 runs (3 to 15 atoms): 20 to 109 s each on 4 vCPUs (AMD EPYC).", "CCSD(T) in a triple-zeta basis, and MP2 in a quadruple-zeta one, in the DFT code (3 atoms): 29 s on 8 vCPUs (AMD EPYC).", "CCSD(T) in a triple-zeta basis, and MP2 in a quadruple-zeta one, in the DFT code (15 atoms): 133 s on 16 vCPUs (AMD EPYC).", "PBE0-D3(BJ) single points of the two unrelaxed fragments, in the DFT code (3 atoms): 6 s on 8 vCPUs (AMD EPYC)."]}